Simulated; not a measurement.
{"formula": "K2RuBr6", "space_group": "C2/m", "property": "Mössbauer parameters", "of": {"nucleus": "99Ru"}, "method": {"name": "r²SCAN+rVV10", "program": "dft", "known_error": "In our tests its isomer shifts missed 11 measured ones by 0.06 mm/s on average, of a range of 1.9."}, "notes": ["The parameters are for atoms at rest. Velocities are for the γ ray of 89.4 keV. The coupling is eQVzz, for the excited level's tabulated quadrupole moment Q of +231 mb (Stone, IAEA, INDC(NDS)-0833, 2021).", "The hyperfine field rests on the calculated magnetic order, leaves out its orbital and dipolar parts, which can be as large, and isn't given as a value. In our tests on two oxides, with parallel spins, it was 0.9 and 2.9 times the measured one.", "The isomer shift is against Ru metal, from the density at the nucleus by a straight line that is fitted to the measured shifts of 11 sites. Four of those are complex ions, which we calculated in salts of our own choice. We haven't compared this nucleus's calculated couplings with measured ones.", "The gradients are those of the magnetic state, whose order, uneven filling of the orbitals or slight distortion can give a site a gradient or an asymmetry that the structure's symmetry forbids.", "The gradient at Ru depends on how its open d shell is filled, which spin–orbit coupling, left out here, can change. In our tests on four salts of Fe with nearly degenerate d orbitals, the splittings were mostly 1.6 to 3 times too large.", "The remaining notes are on the crystal's structure and ground state.", "Without a U, the gap in r²SCAN+rVV10 of a compound with moments on an open d shell can be several times too narrow.", "r²SCAN+rVV10 can choose the wrong magnetic order, or give one to a crystal that really has none."], "caution": "The crystal's structure or ground state is in some doubt; see the notes after the results.", "values": {"sites": {"Ru": {"isomer_shift_mm_per_s": -0.47, "quadrupole_coupling_mm_per_s": 1.51, "Vzz_1e21_V_per_m2": 19.5, "asymmetry": 0.23, "Vzz_axis": "at 17° to its shortest bond (to Br)", "contact_hyperfine_field_T": null}}}, "structure": {"cell": {"a": 12.244, "b": 7.354, "c": 12.055, "beta": 102.76}, "sites": [["K", "4i", 0.1166, 0, 0.3687], ["K", "4i", 0.3812, 0, 0.1291], ["Ru", "4i", 0.2511, 0, 0.7488], ["Br", "4i", 0.0997, 0, 0.8539], ["Br", "4i", 0.4031, 0, 0.6455], ["Br", "8j", 0.1479, 0.2605, 0.1195], ["Br", "8j", 0.1495, 0.2393, 0.6181]], "relaxed_in": "r²SCAN+rVV10", "starting_structure": "a calculated one from the Materials Cloud three-dimensional crystals database, as copied in the data set Massive Atomic Diversity"}, "ground_state": {"method": "r²SCAN+rVV10", "program": "dft", "energy_above_hull_meV_per_atom": 0, "magnetic_order": "antiferromagnetic"}, "notes_on_the_results": {"notes": ["At Ru the calculation gives a contact hyperfine field of size 31.3 T.", "By Löwdin's projections, Ru's d orbitals hold 6.71 electrons, and dxy + dx²−y² − (dxz + dyz)/2 − dz² is +0.61, with z along the axis of Vzz. These counts move charge from anions to cations, so they compare only between sites with like neighbours, and to about 0.03 electron. A positive imbalance makes Vzz more positive, but uneven p orbitals, which aren't counted, often outweigh it.", "The remaining notes are on the crystal's structure and ground state.", "The crystal's relaxation began in space group Fm-3m with 9 atoms in the primitive cell, and didn't keep that symmetry.", "The ground state leaves out spin–orbit coupling, which is strong on Ru, and can change or remove the moments, and with them the order and any gap."]}, "run_times": {"this_property": ["r²SCAN+rVV10 single point with electric field gradients (36 atoms, 64 k-points, spin-polarised): 2.8 min on 16 vCPUs (AMD EPYC).", "r²SCAN+rVV10 single point (36 atoms, 64 k-points, spin-polarised): 3.9 min on 16 vCPUs (AMD EPYC).", "Together these used 1.8 vCPU-hours."]}}